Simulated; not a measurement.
{"formula": "La5Ru3Al2", "space_group": "I2_13", "property": "phonon spectrum", "method": {"name": "harmonic phonons by finite displacements in r²SCAN", "program": "The DFT code for the forces and phonopy 4.13 for the interpolation, with our own scripts for the force constants and sums", "known_error": "In our tests on crystals that r²SCAN makes metals without moments, the entropy at 298 K was typically 2% from the measured one and at worst 13% too low (13 crystals), the highest optical frequency at Γ, without any longitudinal shift, typically 4% and at worst 14% (14), and the zone's boundary wasn't tested."}, "notes": ["The force constants are from frozen waves at 3 distinct wavevectors, on a superlattice that is at least 17 Å across.", "The electrons are smeared by 0.15 eV, which weakens any anomaly that comes from the Fermi surface.", "The sums over the modes are given whether or not the crystal survives to each temperature, and leave out anharmonicity, thermal expansion and the electrons' part.", "The k-points can move a metal's low modes far: in our tests a denser mesh raised one by half in one metal, and made a large imaginary one real in another.", "An instability that the Fermi surface causes between the calculated wavevectors could be missed, as could a weak one to a uniform strain.", "The Debye temperature is that of a Debye spectrum with the same mean frequency, and can lie far from the usual one, which rests on the sound waves.", "The dispersion's lines are in the reciprocal axes of the conventional cell, and run from Γ up to the wave that doubles the primitive cell. A point with * is interpolated, which is least sure for the lowest branches, and can make a real mode imaginary."], "values": {"has_imaginary_modes": false, "highest_frequency_cm-1": 275, "optical_frequencies_at_gamma_cm-1": [48, 48, 48, 59, 59, 59, 67, 67, 67, 70, 70, 70, 71, 71, 81, 85, 85, 85, 88, 90, 90, 90, 94, 94, 95, 95, 95, 100, 100, 100, 107, 107, 107, 116, 116, 116, 121, 123, 123, 130, 130, 130, 134, 134, 134, 226, 236, 236, 236, 262, 262, 262, 269, 269, 273, 273, 273], "frequencies_at_zone_boundary_cm-1": {"H": [30, 30, 52, 54, 54, 56, 56, 56, 58, 58, 58, 63, 76, 76, 76, 77, 77, 81, 81, 81, 82, 84, 84, 84, 91, 91, 92, 92, 92, 98, 98, 98, 104, 104, 104, 110, 110, 110, 112, 112, 116, 120, 127, 127, 127, 134, 134, 134, 230, 230, 230, 243, 265, 265, 265, 265, 265, 271, 271, 271], "N": [36, 36, 42, 48, 53, 56, 59, 60, 62, 62, 67, 69, 70, 70, 73, 73, 74, 77, 80, 80, 80, 81, 86, 87, 89, 91, 92, 93, 95, 97, 99, 100, 101, 104, 106, 112, 113, 115, 116, 119, 121, 122, 123, 128, 129, 130, 135, 137, 229, 230, 236, 239, 261, 262, 263, 265, 269, 272, 273, 275]}, "dispersion_cm-1": {"(ζ, 0, 0)": {"ζ = 0": [0, 0, 0, 48, 48, 48, 59, 59, 59, 67, 67, 67, 70, 70, 70, 71, 71, 81, 85, 85, 85, 88, 90, 90, 90, 94, 94, 95, 95, 95, 100, 100, 100, 107, 107, 107, 116, 116, 116, 121, 123, 123, 130, 130, 130, 134, 134, 134, 226, 236, 236, 236, 262, 262, 262, 269, 269, 273, 273, 273], "ζ = 1/2*": [24, 27, 41, 48, 54, 55, 58, 62, 62, 65, 67, 68, 68, 71, 71, 75, 77, 77, 78, 81, 84, 85, 85, 86, 88, 88, 93, 94, 95, 96, 99, 99, 103, 105, 107, 111, 111, 114, 116, 117, 121, 121, 124, 125, 130, 133, 136, 136, 228, 232, 234, 240, 261, 263, 263, 267, 269, 270, 273, 274], "ζ = 1": [30, 30, 52, 54, 54, 56, 56, 56, 58, 58, 58, 63, 76, 76, 76, 77, 77, 81, 81, 81, 82, 84, 84, 84, 91, 91, 92, 92, 92, 98, 98, 98, 104, 104, 104, 110, 110, 110, 112, 112, 116, 120, 127, 127, 127, 134, 134, 134, 230, 230, 230, 243, 265, 265, 265, 265, 265, 271, 271, 271]}, "(ζ, ζ, 0)": {"ζ = 0": [0, 0, 0, 48, 48, 48, 59, 59, 59, 67, 67, 67, 70, 70, 70, 71, 71, 81, 85, 85, 85, 88, 90, 90, 90, 94, 94, 95, 95, 95, 100, 100, 100, 107, 107, 107, 116, 116, 116, 121, 123, 123, 130, 130, 130, 134, 134, 134, 226, 236, 236, 236, 262, 262, 262, 269, 269, 273, 273, 273], "ζ = 1/4*": [18, 25, 41, 46, 52, 52, 56, 58, 61, 64, 66, 67, 68, 71, 72, 73, 76, 78, 80, 81, 83, 85, 87, 88, 89, 91, 94, 94, 97, 97, 98, 99, 102, 105, 107, 113, 113, 114, 116, 119, 122, 123, 125, 128, 130, 132, 134, 136, 227, 232, 236, 238, 261, 262, 262, 267, 269, 272, 272, 275], "ζ = 1/2": [36, 36, 42, 48, 53, 56, 59, 60, 62, 62, 67, 69, 70, 70, 73, 73, 74, 77, 80, 80, 80, 81, 86, 87, 89, 91, 92, 93, 95, 97, 99, 100, 101, 104, 106, 112, 113, 115, 116, 119, 121, 122, 123, 128, 129, 130, 135, 137, 229, 230, 236, 239, 261, 262, 263, 265, 269, 272, 273, 275]}, "(ζ, ζ, ζ)": {"ζ = 0": [0, 0, 0, 48, 48, 48, 59, 59, 59, 67, 67, 67, 70, 70, 70, 71, 71, 81, 85, 85, 85, 88, 90, 90, 90, 94, 94, 95, 95, 95, 100, 100, 100, 107, 107, 107, 116, 116, 116, 121, 123, 123, 130, 130, 130, 134, 134, 134, 226, 236, 236, 236, 262, 262, 262, 269, 269, 273, 273, 273], "ζ = 1/2*": [38, 38, 53, 53, 55, 55, 60, 60, 61, 61, 67, 67, 67, 67, 70, 70, 75, 75, 76, 76, 84, 84, 89, 89, 89, 89, 93, 93, 97, 97, 99, 99, 108, 108, 109, 109, 114, 114, 117, 117, 123, 123, 126, 126, 130, 130, 132, 132, 230, 230, 237, 237, 261, 261, 263, 263, 269, 269, 275, 275], "ζ = 1": [30, 30, 52, 54, 54, 56, 56, 56, 58, 58, 58, 63, 76, 76, 76, 77, 77, 81, 81, 81, 82, 84, 84, 84, 91, 91, 92, 92, 92, 98, 98, 98, 104, 104, 104, 110, 110, 110, 112, 112, 116, 120, 127, 127, 127, 134, 134, 134, 230, 230, 230, 243, 265, 265, 265, 265, 265, 271, 271, 271]}}, "density_of_states": {"bin_width_cm-1": 20, "percent_of_modes": [0, 3, 9, 19, 21, 15, 13, 0, 0, 0, 0, 6, 0, 13]}, "mean_frequency_cm-1": 122, "mean_frequency_by_element_cm-1": {"La": 89, "Ru": 96, "Al": 243}, "debye_temperature_of_the_mean_frequency_K": 234, "widest_gap_cm-1": 89, "branch_groups": [{"branches": 48, "range_cm-1": [0, 137], "kinetic_energy_percent": {"La": 61, "Ru": 37}}, {"branches": 4, "range_cm-1": [226, 243], "kinetic_energy_percent": {"Al": 92}}, {"branches": 8, "range_cm-1": [261, 275], "kinetic_energy_percent": {"Al": 92}}], "zero_point_energy_meV_per_atom": 22.7, "vibrational_free_energy_meV_per_atom": {"50 K": 21, "100 K": 15, "200 K": -13, "298 K": -51, "600 K": -214, "1000 K": -490}, "vibrational_entropy_J_per_K_mol_atoms": {"50 K": 7.3, "100 K": 18.3, "200 K": 33.1, "298 K": 42.5, "600 K": 59.6, "1000 K": 72.3}, "isochoric_heat_capacity_J_per_K_mol_atoms": {"50 K": 12.2, "100 K": 19.1, "200 K": 23.0, "298 K": 24.0, "600 K": 24.7, "1000 K": 24.9}, "isochoric_specific_heat_at_298_K_J_per_g_K": 0.228, "mean_on_site_force_constant_N_per_m": {"La": 75, "Ru": 62, "Al": 98}, "rms_displacement_along_one_axis_at_298_K_Å": {"La": 0.107, "Ru": 0.115, "Al": 0.1}, "rms_displacement_along_one_axis_at_0_K_Å": {"La": 0.04, "Ru": 0.045, "Al": 0.054}}, "structure": {"cell": {"a": 9.952}, "sites": [["La", "8a", 0.1049, 0.1049, 0.1049], ["La", "12b", 0.4405, 0, 0.25], ["Ru", "12b", 0.8655, 0, 0.25], ["Al", "8a", 0.2924, 0.2924, 0.2924]], "relaxed_in": "r²SCAN", "starting_structure": "a calculated one from the Materials Project"}, "ground_state": {"method": "r²SCAN", "program": "dft", "energy_above_hull_meV_per_atom": 0, "magnetic_order": "none"}, "notes_on_the_results": {"notes": ["The zone's boundary is listed only where a wave doubles the cell. The softest mode there has 89% of its kinetic energy on La and 10% on Ru. La moves furthest."]}, "run_times": {"this_property": ["r²SCAN single point (20 atoms, 128 k-points): 58 s on 4 vCPUs (Intel Xeon).", "r²SCAN single point, 48 runs: from 70 s (20 atoms, 128 k-points) to 5.1 min (40 atoms, 64 k-points) on 16 vCPUs (Intel Xeon), summing to 2.2 h.", "phonopy, phonon spectrum and thermal properties from given force constants (20 atoms): 2 s on 4 vCPUs (AMD EPYC).", "phonopy, phonon density of states from given force constants (20 atoms): 2 s on 4 vCPUs (AMD EPYC).", "phonopy, phonon dispersion from given force constants (20 atoms): 2 s on 4 vCPUs (AMD EPYC).", "Together these used 36 vCPU-hours."]}}